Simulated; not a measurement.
{"formula": "C18H16", "space_group": "C2/c", "property": "electric field gradients and quadrupole couplings", "method": {"name": "r²SCAN+rVV10", "program": "dft", "known_error": "In our tests on 74 crystals, 83 quadrupole couplings of various elements lay typically 10% from the measured ones, and within 25% four times in five, though small ones can be far off."}, "notes": ["The gradients are for atoms at rest. Vzz is the tensor's principal value of largest size. A coupling is the size of eQVzz/h, for the isotope's tabulated quadrupole moment Q (Stone, IAEA, INDC(NDS)-0833, 2021). A site's number counts its element's sites in the structure's order.", "Our tests had no ²H. Where water or a CH₃, NH₃ or NH₄ group turns, a measured coupling is an average, and can be far smaller.", "The remaining notes are on the crystal's structure and ground state.", "In a crystal of molecules, the gap in r²SCAN+rVV10 was typically 35 to 45% narrower than by G₀W₀ in our tests."], "caution": "Some of these results are doubtful; see the notes after them.", "structure": {"cell": {"a": 13.423, "b": 5.242, "c": 16.443, "beta": 93.89}, "sites": [["C", "8f", 0.0719, 0.13, 0.1586], ["C", "8f", 0.11, 0.0386, 0.6033], ["C", "8f", 0.1277, 0.3245, 0.9077], ["C", "8f", 0.1292, 0.4595, 0.4713], ["C", "8f", 0.1311, 0.3241, 0.1941], ["C", "8f", 0.2093, 0.0137, 0.583], ["C", "8f", 0.2304, 0.348, 0.1756], ["C", "8f", 0.2313, 0.3206, 0.8792], ["C", "8f", 0.2336, 0.3462, 0.4749], ["H", "8f", -0.0052, 0.1102, 0.1739], ["H", "8f", 0.0623, 0.1861, 0.5766], ["H", "8f", 0.0726, 0.3151, 0.4547], ["H", "8f", 0.0719, 0.3585, 0.8571], ["H", "8f", 0.1003, 0.4571, 0.2363], ["H", "8f", 0.1093, 0.1405, 0.9343], ["H", "8f", 0.1122, 0.4668, 0.031], ["H", "8f", 0.2233, 0.0021, 0.7965]], "relaxed_in": "r²SCAN+rVV10", "starting_structure": "a measured one from the Crystallography Open Database"}, "values": {"sites": {"C1": {"Vzz_1e21_V_per_m2": 2.76, "asymmetry": 0.19}, "C2": {"Vzz_1e21_V_per_m2": 2.78, "asymmetry": 0.12}, "C3": {"Vzz_1e21_V_per_m2": 0.53, "asymmetry": 0.69}, "C4": {"Vzz_1e21_V_per_m2": 0.85, "asymmetry": 0.47}, "C5": {"Vzz_1e21_V_per_m2": 2.78, "asymmetry": 0.2}, "C6": {"Vzz_1e21_V_per_m2": 2.8, "asymmetry": 0.29}, "C7": {"Vzz_1e21_V_per_m2": 2.82, "asymmetry": 0.05}, "C8": {"Vzz_1e21_V_per_m2": 3.02, "asymmetry": 0.36}, "C9": {"Vzz_1e21_V_per_m2": 1.9, "asymmetry": 0.8}, "H1": {"Vzz_1e21_V_per_m2": 2.87, "asymmetry": 0.06, "Vzz_axis": "towards a neighbouring C", "isotope": "2H", "quadrupole_coupling_size_MHz": 0.198, "highest_NQR_line_MHz": 0.152}, "H2": {"Vzz_1e21_V_per_m2": 2.97, "asymmetry": 0.07, "Vzz_axis": "towards a neighbouring C", "isotope": "2H", "quadrupole_coupling_size_MHz": 0.205, "highest_NQR_line_MHz": 0.157}, "H3": {"Vzz_1e21_V_per_m2": 2.72, "asymmetry": 0.02, "Vzz_axis": "towards a neighbouring C", "isotope": "2H", "quadrupole_coupling_size_MHz": 0.188, "highest_NQR_line_MHz": 0.142}, "H4": {"Vzz_1e21_V_per_m2": 2.75, "asymmetry": 0.01, "Vzz_axis": "towards a neighbouring C", "isotope": "2H", "quadrupole_coupling_size_MHz": 0.19, "highest_NQR_line_MHz": 0.143}, "H5": {"Vzz_1e21_V_per_m2": 2.92, "asymmetry": 0.06, "Vzz_axis": "towards a neighbouring C", "isotope": "2H", "quadrupole_coupling_size_MHz": 0.202, "highest_NQR_line_MHz": 0.154}, "H6": {"Vzz_1e21_V_per_m2": 2.75, "asymmetry": 0.01, "Vzz_axis": "towards a neighbouring C", "isotope": "2H", "quadrupole_coupling_size_MHz": 0.19, "highest_NQR_line_MHz": 0.143}, "H7": {"Vzz_1e21_V_per_m2": 2.72, "asymmetry": 0.03, "Vzz_axis": "towards a neighbouring C", "isotope": "2H", "quadrupole_coupling_size_MHz": 0.188, "highest_NQR_line_MHz": 0.142}, "H8": {"Vzz_1e21_V_per_m2": 2.85, "asymmetry": 0.06, "Vzz_axis": "towards a neighbouring C", "isotope": "2H", "quadrupole_coupling_size_MHz": 0.197, "highest_NQR_line_MHz": 0.151}}}, "ground_state": {"method": "r²SCAN+rVV10", "program": "dft", "energy_above_hull_meV_per_atom": 133, "magnetic_order": "none"}, "notes_on_the_results": {"notes": ["Where the asymmetry is near 1, Vzz's sign and axis say little.", "The remaining notes are on the crystal's structure and ground state.", "Its volume ends 7% smaller than in the measured structure from which it began. The calculation leaves out thermal and zero-point expansion."]}, "run_times": {"this_property": ["r²SCAN+rVV10 single point with electric field gradients (68 atoms, 80 k-points): 23 s on 16 vCPUs (Intel Xeon)."]}}